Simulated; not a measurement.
{"formula": "Ca3Co3N5", "space_group": "P-1", "property": "magnetic moments under pressure", "method": {"name": "r²SCAN, from cells of slightly less and more volume with the shape and atoms relaxed, at 0 K", "program": "dft", "known_error": "In our tests of r²SCAN on three strongly magnetic metals, the net moment's fall with pressure was within 12% of the measured one in two of them, but three times too small in YFe₂, and in 29 crystals whose d ln m/d ln V was 1 or more, another meta-GGA found no magnetic order in half, and typically differed by a factor of two in the rest."}, "notes": ["The remaining notes are on the crystal's structure and ground state.", "r²SCAN can give a metal moments that are too large, or that the real one lacks, and can choose the wrong order."], "caution": "The crystal's structure or ground state is in some doubt; see the notes after the results.", "values": {"log_moment_slope_with_log_volume": 1.23, "hydrostatic_bulk_modulus_GPa": 115}, "structure": {"cell": {"a": 5.589, "b": 6.744, "c": 8.273, "alpha": 107.87, "beta": 105.34, "gamma": 94.85}, "sites": [["Ca", "2i", 0.1606, 0.3698, 0.3735], ["Ca", "2i", 0.1547, 0.1689, 0.6992], ["Ca", "2i", 0.3147, 0.9106, 0.1082], ["Co", "2i", 0.1942, 0.4457, 0.0645], ["Co", "2i", 0.3901, 0.6236, 0.7909], ["Co", "2i", 0.4108, 0.8219, 0.4709], ["N", "2i", 0.1232, 0.5589, 0.8766], ["N", "2i", 0.25, 0.0341, 0.4012], ["N", "2i", 0.2588, 0.7205, 0.6052], ["N", "2i", 0.3267, 0.1955, 0.005], ["N", "2i", 0.4427, 0.6127, 0.2783]], "relaxed_in": "r²SCAN", "starting_structure": "a calculated one from the Materials Project"}, "ground_state": {"method": "r²SCAN", "program": "dft", "energy_above_hull_meV_per_atom": 56, "magnetic_order": "antiferromagnetic"}, "notes_on_the_results": {"notes": ["With 2% less and more volume (steps of 0.02 in ln V), and the shape and atoms relaxed, in the same magnetic order, the pressure changes by +2.38 and −2.20 GPa, which is a bulk modulus of 115 GPa. Each 1% of volume changes a by 0.30%, b by 0.34% and c by 0.30%, and the angles too.", "The integral of the spin density's size, which is 0.65 μB per atom, changes by −2.50% when squeezed and by +2.43% when stretched, so d ln m/d ln V is 1.23.", "The remaining notes are on the crystal's structure and ground state.", "Without a U, r²SCAN may turn an insulating nitride with moments into a metal: in our tests HSE06 opened a gap of over 0.3 eV in 12 of 40 such metals."]}, "run_times": {"this_property": ["r²SCAN relaxation in a fixed cell, 9 runs (44 atoms, 180 k-points, spin-polarised): from 3.4 min (2 steps) to 15 min (5 steps) on 16 vCPUs, summing to 93 min."]}}